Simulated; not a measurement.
{"formula": "NbO2", "space_group": "I4_1/a", "property": "the elastic constants, and the bulk, shear and Young's moduli", "method": {"name": "small strains, starting from the crystal as relaxed in r²SCAN+D3", "program": "our DFT code", "run_in": "r²SCAN+D3", "as_run": ["Our DFT code strained the relaxed crystal, in r²SCAN+D3."], "in_general": "The cell is strained slightly along each independent direction, its atoms are relaxed, and the elastic constants are read from the stresses, in the ground state's own method and magnetic order. The moduli are Hill's means for a dense polycrystal at 0 K. They say how a perfect crystal gives at first, and nothing of when it yields or breaks. Our DFT code, VASP or ABINIT gives the forces and stresses, and our own scripts fit the constants to them. Outside our DFT code they also relax the atoms, and they correct VASP's stress for its cutoff."}, "notes": ["Our DFT code strained the relaxed crystal, in r²SCAN+D3."], "values": {"bulk_modulus_in_GPa": 242, "shear_modulus_in_GPa": 91, "Young's_modulus_in_GPa": 243}, "structure": {"origin_choice": 2, "cell": {"a": 13.694, "c": 5.978}, "sites": [["Nb", "16f", 0.1139, 0.1243, 0.4736], ["Nb", "16f", 0.1252, 0.3844, 0.2208], ["O", "16f", 0.0126, 0.3742, -0.0105], ["O", "16f", 0.0261, 0.3757, 0.5034], ["O", "16f", 0.125, 0.024, 0.7485], ["O", "16f", 0.1251, 0.0127, 0.2572]], "relaxed_in": "r²SCAN+D3", "starting_structure": "a measured one from the Crystallography Open Database"}, "notes_on_the_results": {"notes": ["Elastic constants in GPa (atoms relaxed under strains of about 1%, x along a and y in the plane of a and b): C₁₁ = 407, C₁₂ = 123, C₁₃ = 180, C₃₃ = 400, C₄₄ = 91.4, C₆₆ = 53.1, C₁₆ = −0.3.", "A polycrystal, by Hill's mean: bulk modulus 242 GPa, shear modulus 91.4 GPa, Young's modulus 243 GPa, Poisson's ratio 0.33."]}, "run_times": {"this_calculation": ["Our DFT code, r²SCAN+D3 relaxation in a fixed cell for the elastic constants, 5 runs (48 atoms, 160 k-points): from 40 s (1 step) to 12 min (7 steps) on 16 vCPUs, summing to 41 min.", "Our DFT code, r²SCAN+D3 single point for the elastic constants (48 atoms, 160 k-points): 20 s on 16 vCPUs (AMD EPYC).", "Together these used 11 vCPU-hours."]}}